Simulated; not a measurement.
{"formula": "V2RhPd", "space_group": "P4/mmm", "property": "magnetic ground state among collinear orders", "method": {"name": "r²SCAN", "program": "dft", "known_error": "On metals of V to Ni other than oxides and halides in our tests, it told rightly whether a magnet has a net moment or is an antiferromagnet in 82 of 96, made strong magnets' net moments 14% too large on average, and gave moments to 13 of 22 that have no magnetic order. Its competing phases and elements may have used any of our builds. Put on one zero, their energies agreed within 0.13 meV per atom in nine of ten, but about one magnetic run in fifty ended in another state."}, "notes": ["The moments are spins alone, and a site's is that within a sphere whose radius is about 0.4 of its atom's shortest bond.", "Plain r²SCAN's moments in the antiferromagnetic metals that we tested were about right where the measured ones are large, but 1 to 2 μB too high where those are about 2 μB or less. Plain r²SCAN also gives moments, small or large, to many metals that have no magnetic order."], "caution": "Some of these results are doubtful; see the notes after them.", "values": {"magnetic_order": "antiferromagnetic", "kind_of_order_is_decided_in_this_method": true, "net_moment_μB_per_formula_unit": 0.0, "site_moments_μB": {"V": [0.97, -0.97]}, "list_of_orders": [{"order": "the ground state's order (spins opposed in all of the V–V pairs at 2.69 Å, none at 3.64 Å and none at 3.91 Å)", "energy_meV_per_magnetic_atom": -26}, {"order": "spins opposed in all of the V–V pairs at 2.69 Å, none at 3.64 Å and all at 3.91 Å (0.7 μB on V)", "energy_meV_per_magnetic_atom": -24}, {"order": "spins opposed in all of the V–V pairs at 2.69 Å, all at 3.64 Å and none at 3.91 Å (0.8 μB on V)", "energy_meV_per_magnetic_atom": -22}, {"order": "spins opposed in all of the V–V pairs at 2.69 Å, all at 3.64 Å and all at 3.91 Å (0.7 μB on V)", "energy_meV_per_magnetic_atom": -15.6}, {"order": "no moments", "energy_meV_per_magnetic_atom": 0}]}, "structure": {"cell": {"a": 2.714, "c": 7.518}, "sites": [["V", "2g", 0, 0, 0.2403], ["Rh", "1c", 0.5, 0.5, 0], ["Pd", "1d", 0.5, 0.5, 0.5]], "relaxed_in": "r²SCAN", "starting_structure": "a calculated one from the Alexandria database"}, "ground_state": {"method": "r²SCAN", "program": "dft", "energy_above_hull_meV_per_atom": 52}, "notes_on_the_results": {"notes": ["By their coarse meshes of k-points, the list's energies can be several meV off.", "Spins are opposed in all of the V–V pairs at 2.71 Å and in none at 3.61 Å. The spins form alternating (110) layers, 1.9 Å apart.", "This is the lowest state found from 14 collinear starts. The list's distances and energies, per V, are from rougher runs with fewer k-points, on the structure relaxed from parallel spins. With the two compared states relaxed and with the full k-points, this state lies 33 meV per V below the state without moments. The list leaves out further states, from −5.6 up."]}}